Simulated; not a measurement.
{"formula": "SrCuNiF6", "space_group": "C2", "property": "magnetic ground state among collinear orders", "method": {"name": "r²SCAN+U (U = 2.4 eV on Ni)", "program": "dft", "known_error": "On oxides and halides with a U in our tests, it told rightly whether a magnet has a net moment or is an antiferromagnet in 158 of 184, missed measured ordered moments by 0.3 μB on average, and gave an order to 10 of 11 that really have none. Its competing phases and elements may have used one too. Put on one zero, their energies agreed within 0.13 meV per atom in nine of ten, but about one magnetic run in fifty ended in another state."}, "notes": ["The moments are spins alone, and a site's is that within a sphere whose radius is about 0.4 of its atom's shortest bond.", "A label such as F2 counts that element's sites, in the structure's order."], "caution": "Some of these results are doubtful; see the notes after them.", "structure": {"cell": {"a": 5.41, "b": 8.868, "c": 5.253, "beta": 92.26}, "sites": [["Sr", "2a", 0, 0, 0], ["Cu", "2b", 0, 0.3266, 0.5], ["Ni", "2b", 0, 0.6634, 0.5], ["F", "4c", 0.1348, 0.4877, 0.7098], ["F", "4c", 0.1662, 0.8072, 0.7351], ["F", "4c", 0.1815, 0.1744, 0.6933]], "relaxed_in": "r²SCAN+U (U = 2.4 eV on Ni)", "starting_structure": "a calculated one from the Alexandria database"}, "values": {"magnetic_order": "antiferromagnetic", "kind_of_order_is_decided_in_this_method": true, "net_moment_μB_per_formula_unit": 0.0, "site_moments_μB": {"Cu": [0.78, -0.78], "Ni": [1.74, -1.74], "F2": [0.03, -0.03], "F3": [0.08, -0.08]}, "list_of_orders": [{"order": "the ground state's order (spins opposed in all of the Cu–Ni pairs at 2.99 Å, none at 3.07 Å and none of the Cu–Cu pairs at 5.25 Å)", "energy_meV_per_magnetic_atom": -0.7}, {"order": "spins opposed in all of the Cu–Ni pairs at 2.99 Å, none at 3.07 Å and all of the Cu–Cu pairs at 5.25 Å", "energy_meV_per_magnetic_atom": -0.6}, {"order": "spins opposed in all of the Cu–Ni pairs at 2.99 Å, half at 3.07 Å and all of the Cu–Cu pairs at 5.25 Å", "energy_meV_per_magnetic_atom": -0.2}, {"order": "parallel spins", "energy_meV_per_magnetic_atom": 0}, {"order": "Cu opposed to Ni (spins opposed in all of the Cu–Ni pairs at 2.99 Å, all at 3.07 Å and none of the Cu–Cu pairs at 5.25 Å)", "energy_meV_per_magnetic_atom": 0.1}]}, "ground_state": {"method": "r²SCAN+U", "program": "dft", "energy_above_hull_meV_per_atom": 42}, "notes_on_the_results": {"notes": ["By their coarse meshes of k-points, the list's energies can be several meV off.", "The lowest orders that were compared lie within 1 meV per magnetic atom of each other, so in this method the crystal would order only below about 10 K, if at all, unless other pairs of spins couple more strongly.", "Spins are opposed in all of the Cu–Ni pairs at 2.99 Å and in none at 3.07 Å. The spins form (010) layers 1.4 to 3.0 Å apart, two up and two down.", "This is the lowest state found from 13 collinear starts. The list's distances and energies, per Cu or Ni atom, are from rougher runs with fewer k-points, on the structure relaxed from parallel spins. With the full k-points, and relaxed only where that promised a gain, this state lies 0.7 meV per Cu or Ni atom below parallel spins. Relaxing this order promised next to no gain, so its structure is the one to which the parallel start relaxed. The list leaves out further states, from −0.2 up.", "The crystal has moments on Cu, which has no U, and in our tests on such compounds the gap in r²SCAN+U was typically a third of HSE06's."]}}